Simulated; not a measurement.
{"reaction": "Sr(triaz)2 → Sr(triaz) + triaz", "what": "Loss of triaz from bis(1,3-diisopropyltriazenido)strontium as a radical, in the gas", "ligands": {"triaz": "1,3-diisopropyltriazenido"}, "about": "Each species is calculated as one uncharged molecule in vacuum, in its lowest form found, whatever its form in a real solid, liquid or vapour. Molecules are chosen to fill series, and some have never been made.", "series": ["Loss of triaz from M(triaz)2 as a radical, in the gas", "Loss of X from SrX2 as a radical, in the gas"], "method": {"program": "The DFT code, in Gaussian basis sets, with all electrons and scalar relativity (X2C).", "structures": "Shapes, conformers and spins were searched with the learned potential OrbMol-v2. The lowest few of each spin were then relaxed in PBE0-D3(BJ), which also gave the harmonic vibrations. That used x2c-TZVPPall on C and H, and the energies' basis on other atoms.", "energies": "Single points on those structures, each with a search for lower electronic states, in x2c-TZVPPall (quadruple zeta from K on) with added diffuse functions, and with no counterpoise correction. Open shells are unrestricted, and so is a singlet where that lowers it. Each species has the spin that is lowest in ωB97M-V, which is the main method. ωB97M(2) is a double hybrid.", "thermal_terms": "An ideal gas at 1 bar, of rigid rotors with PBE0-D3(BJ)'s unscaled harmonic vibrations. The entropy of modes under about 100 cm⁻¹ is damped by Grimme's formula. Only one conformer counts, so entropies and free energies of floppy molecules are rough. All the methods share these terms, and the spin–orbit shift.", "charges_and_bond_orders": "Intrinsic charges and spin populations come from the DFT code's own form of intrinsic atomic orbitals, and bond orders are Wiberg–Mayer indices in similar orbitals.", "spin_orbit_coupling": "Its shift is that of self-consistent two-component PBE0, in a triple-zeta basis with spin–orbit core potentials on heavy atoms. A light degenerate radical has its first-order lowering instead, and a free F, Cl or Br atom has its hydride's shift plus that lowering (an atom's from the DFT code's built-in PBE atom)."}, "check_against_measurements": "This reaction counts as unchecked, as the check had too few cases like it. On 36 measured main-group bond enthalpies (nearly all to H, halogens or alkyls, and none of them to Ga or In), ωB97M-V is off by a mean of 10 kJ/mol (3.1%), and passes the marks that were set beforehand.", "check_of_the_search": "Of 139 random reactions that were searched again, with 2.5 times the effort and other random starts, 0 of 263 species and 2 of 32 saddles came out over 4 kJ/mol lower. The largest fall in a barrier was 41 kJ/mol (13%). The reaction enthalpies moved by a mean of 0.1 kJ/mol (0.04%). That leaves out 1 whose repeat hadn't ended.", "products_less_reactants": {"enthalpy_at_298_K_kJ_per_mol": {"ωB97M-V": 409.1, "PBE0-D3(BJ)": 378.9, "r²SCAN-D4": 368.4, "ωB97M(2)": 397.4}, "agreement": "The 4 values agree on its sign. They span 41 kJ/mol, or 10% of ωB97M-V's.", "its_parts_kJ_per_mol": {"ωB97M-V electronic energy": 414.4, "spin–orbit shift": 0.0, "PBE0-D3(BJ) zero-point energy": -3.4, "heating to 298 K": -1.8}, "PBE0-D3(BJ)_entropy_at_298_K_J_per_mol_K": 196, "ωB97M-V_Gibbs_energy_at_1_bar_kJ_per_mol": {"298 K": 351, "500 K": 308, "700 K": 264}, "D3(BJ)_dispersion's_part_of_PBE0's_value_kJ_per_mol": 14.0}, "the_broken_bond_in_PBE0-D3(BJ)": {"ligand": "triaz", "binds": "by 2 of its 2 possible donor atoms", "distances_Å": {"Sr–N": [2.489, 2.489]}, "sum_of_those_bonds'_orders": 0.4, "ligand's_intrinsic_charge_e": -0.84, "ligand's_Bader_charge_e": -0.82, "electronic_energy_to_part_the_unrelaxed_fragments_kJ_per_mol": 414, "their_relaxation_afterwards_kJ_per_mol": {"the rest": -1, "the ligand": -30}}, "ceilings_on_the_rate": {"method": "A rough ceiling, as no path was searched: the equilibrium constant, times the rate at which the two products would rejoin if every collision of hard spheres 5 Å across did so, and at most kT/h. A barrier to rejoining, a change of spin or the need to line up makes the real rate lower, perhaps by powers of ten. It's the forward rate alone, in the high-pressure limit, so a small molecule at a reactor's pressure can be far slower, and a surface far faster. The rates aren't checked against measurements, and an error of 10 kJ/mol changes one 8-fold at 300 °C. The methods share their entropies, whose error can be tenfold too, and isn't in the spread.", "200 °C": {"log10_of_the_rate_per_s": {"ωB97M-V": -25.0, "PBE0-D3(BJ)": -21.6, "r²SCAN-D4": -20.5, "ωB97M(2)": -23.7}, "spread_across_methods_in_powers_of_ten": 4.5, "in_ωB97M-V": {"set_by": "the products' parting", "ΔH_kJ_per_mol": 407, "log10_of_the_prefactor_of_exp(−ΔH/RT)_per_s": 19.9}}, "300 °C": {"log10_of_the_rate_per_s": {"ωB97M-V": -17.0, "PBE0-D3(BJ)": -14.3, "r²SCAN-D4": -13.3, "ωB97M(2)": -15.9}, "spread_across_methods_in_powers_of_ten": 3.7, "in_ωB97M-V": {"set_by": "the products' parting", "ΔH_kJ_per_mol": 405, "log10_of_the_prefactor_of_exp(−ΔH/RT)_per_s": 19.9}}, "400 °C": {"log10_of_the_rate_per_s": {"ωB97M-V": -11.4, "PBE0-D3(BJ)": -9.1, "r²SCAN-D4": -8.3, "ωB97M(2)": -10.5}, "spread_across_methods_in_powers_of_ten": 3.2, "in_ωB97M-V": {"set_by": "the products' parting", "ΔH_kJ_per_mol": 404, "log10_of_the_prefactor_of_exp(−ΔH/RT)_per_s": 19.9}}}, "species": [{"species": "Sr(triaz)2", "name": "bis(1,3-diisopropyltriazenido)strontium", "formula": "C12H28N6Sr", "spin": "singlet", "starts_relaxed": {"by the learned potential": 52, "by DFT, until clearly higher": 3}, "in_PBE0-D3(BJ)": {"bonds_to_the_centre": [{"ligand": "triaz", "count": 2, "binds": "by 2 of its 2 possible donor atoms", "distances_Å": {"Sr–N": [2.489, 2.489]}, "sum_of_those_bonds'_orders": 0.4, "ligand's_intrinsic_charge_e": -0.84}], "angles_degrees": {"N–Sr–N": [52, 144]}, "centre's_charge_e": {"intrinsic": 1.68, "Bader": 1.64}, "dipole_moment_D": 0.0, "highest_filled_level_eV": -5.8, "orbital_gap_eV": 5.07, "zero_point_energy_kJ_per_mol": 1064.9, "entropy_at_298_K_J_per_mol_K": 730, "strongest_harmonic_infrared_bands_[cm⁻¹,km/mol]": [[1344, 444], [1397, 516], [1419, 729], [3112, 302], [3128, 227]], "atoms_Å": "Sr 0.000 0.000 0.000; C -1.801 -3.877 0.456; C -0.804 -3.677 -0.673; C 0.513 -4.380 -0.376; N -0.581 -2.257 -0.874; N -0.647 -1.909 -2.114; N -0.416 -0.665 -2.362; C -0.555 -0.334 -3.768; C 0.640 0.494 -4.212; C -1.861 0.411 -4.008; H -1.418 -3.450 1.387; H -1.989 -4.938 0.630; H -2.752 -3.393 0.225; H -1.220 -4.087 -1.600; H 0.972 -3.969 0.528; H 1.213 -4.248 -1.203; H 0.363 -5.451 -0.220; H -0.575 -1.271 -4.334; H 0.697 1.425 -3.640; H 1.571 -0.055 -4.063; H 0.562 0.760 -5.269; H -2.712 -0.202 -3.706; H -1.980 0.670 -5.063; H -1.885 1.338 -3.429; C 3.597 2.436 0.877; C 2.908 1.571 1.923; C 3.689 0.293 2.181; N 1.563 1.236 1.492; N 0.655 1.909 2.112; N -0.560 1.686 1.743; C -1.531 2.439 2.515; C -2.230 1.529 3.516; C -2.530 3.090 1.573; H 4.613 2.695 1.184; H 3.040 3.360 0.716; H 3.660 1.905 -0.078; H 2.831 2.141 2.855; H 3.756 -0.308 1.269; H 4.708 0.514 2.507; H 3.205 -0.310 2.951; H -0.992 3.218 3.066; H -2.751 0.719 2.997; H -2.967 2.080 4.104; H -1.506 1.084 4.200; H -2.026 3.762 0.876; H -3.275 3.665 2.127; H -3.061 2.331 0.991"}}, {"species": "Sr(triaz)", "name": "(1,3-diisopropyltriazenido)strontium", "formula": "C6H14N3Sr", "spin": "doublet", "⟨S²⟩_in_ωB97M-V": 0.751, "starts_relaxed": {"by the learned potential": 32, "by DFT, until clearly higher": 3}, "in_PBE0-D3(BJ)": {"bonds_to_the_centre": [{"ligand": "triaz", "count": 1, "binds": "by 2 of its 2 possible donor atoms", "distances_Å": {"Sr–N": [2.456, 2.457]}, "sum_of_those_bonds'_orders": 0.41, "ligand's_intrinsic_charge_e": -0.9}], "angles_degrees": {"N–Sr–N": [52]}, "centre's_charge_e": {"intrinsic": 0.9, "Bader": 0.83}, "centre's_intrinsic_spin_population": 0.89, "dipole_moment_D": 0.1, "highest_filled_level_eV": -3.45, "orbital_gap_eV": 1.93, "zero_point_energy_kJ_per_mol": 532.3, "entropy_at_298_K_J_per_mol_K": 486, "strongest_harmonic_infrared_bands_[cm⁻¹,km/mol]": [[1348, 140], [1397, 242], [1413, 98], [3114, 174], [3129, 92]], "atoms_Å": "Sr 0.000 0.000 0.000; C 1.791 3.887 -0.172; C 2.181 2.846 -1.209; C 3.578 2.303 -0.947; N 1.217 1.762 -1.203; N 0.682 1.545 -2.356; N -0.171 0.579 -2.381; C -0.753 0.357 -3.692; C -2.266 0.489 -3.614; C -0.346 -1.012 -4.216; H 1.774 3.445 0.828; H 2.505 4.713 -0.159; H 0.800 4.292 -0.382; H 2.158 3.303 -2.205; H 3.859 1.574 -1.709; H 3.620 1.808 0.028; H 4.318 3.106 -0.948; H -0.360 1.128 -4.363; H -2.725 0.323 -4.591; H -2.681 -0.249 -2.921; H -2.552 1.482 -3.263; H -0.696 -1.800 -3.543; H -0.776 -1.198 -5.203; H 0.740 -1.089 -4.293"}}, {"species": "triaz", "name": "the neutral radical of the 1,3-diisopropyltriazenido ligand", "formula": "C6H14N3", "smiles": "CC(C)[N]N=NC(C)C", "spin": "doublet", "⟨S²⟩_in_ωB97M-V": 0.764}], "run_times": ["search over shapes, conformers and spins, with the learned potential OrbMol-v2, 3 runs (23 to 47 atoms): 96 to 715 s each on 4 vCPUs (AMD EPYC).", "PBE0-D3(BJ) relaxations and vibrations, in the DFT code (47 atoms): 1,000 s on 32 vCPUs (AMD EPYC).", "single points in four functionals, with PBE0's charges and bond orders, in the DFT code (47 atoms): 278 s on 32 vCPUs (Intel Xeon).", "PBE0-D3(BJ) relaxations and vibrations, in the DFT code, 2 runs (23 to 24 atoms): 204 to 1,348 s each on 8 vCPUs (AMD EPYC).", "single points in four functionals, with PBE0's charges and bond orders, in the DFT code, 2 runs (23 to 24 atoms): 75 to 736 s each on 8 vCPUs (AMD EPYC).", "PBE0 single points without and with spin–orbit coupling, in the DFT code (47 atoms): 42 s on 16 vCPUs (AMD EPYC).", "PBE0 single points without and with spin–orbit coupling, in the DFT code, 2 runs (23 to 24 atoms): 44 to 272 s each on 8 vCPUs (AMD EPYC).", "PBE0-D3(BJ) single points of the two unrelaxed fragments, in the DFT code (24 atoms): 38 s on 16 vCPUs (AMD EPYC)."]}